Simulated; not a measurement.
{"formula": "La2Pd4AuSb3", "space_group": "P-4m2", "property": "Mössbauer parameters", "of": {"nucleus": "197Au"}, "method": {"name": "r²SCAN", "program": "dft", "known_error": "Those of linear gold(I) were 11 to 38% too small, and those of square-planar gold(III) up to 1.9 mm/s off, most of all where the measured one is near zero."}, "notes": ["Spin–orbit coupling is left out, which can move the gradients at and beside Au and Sb. In our tests it moved some heavy elements' by next to nothing, and Bi's in Bi₂Se₃ by over half."], "values": {"sites": {"Au": {"isomer_shift_mm_per_s": null, "quadrupole_splitting_mm_per_s": 1.69, "Vzz_1e21_V_per_m2": 16.0, "asymmetry": 0, "Vzz_axis": "along c"}}}, "structure": {"cell": {"a": 4.589, "c": 10.614}, "sites": [["La", "2g", 0, 0.5, 0.2473], ["Pd", "1a", 0, 0, 0], ["Pd", "1b", 0.5, 0.5, 0], ["Pd", "2g", 0, 0.5, 0.6277], ["Au", "1c", 0.5, 0.5, 0.5], ["Sb", "1d", 0, 0, 0.5], ["Sb", "2g", 0, 0.5, 0.8695]], "relaxed_in": "r²SCAN", "starting_structure": "a calculated one from the Alexandria database"}, "ground_state": {"method": "r²SCAN", "program": "dft", "energy_above_hull_meV_per_atom": 9, "magnetic_order": "none"}, "notes_on_the_results": {"notes": ["The parameters are for atoms at rest. Velocities are for the γ ray of 77.3 keV. The splitting has the sign of eQVzz, for the ground level's tabulated quadrupole moment Q of +547 mb (Stone, IAEA, INDC(NDS)-0833, 2021).", "At Au the isomer shift comes out as +2.24 mm/s.", "By Löwdin's projections in the DFT code, Au's d orbitals hold 9.73 electrons, and dxy + dx²−y² − (dxz + dyz)/2 − dz² is 0.00, with z along the axis of Vzz. These counts move charge from anions to cations, so they compare only between sites with like neighbours, and to about 0.03 electron. A positive imbalance makes Vzz more positive, but uneven p orbitals, which aren't counted, often outweigh it.", "The isomer shift is against a source in Pt, from the density at the nucleus by a straight line that is fitted to the measured shifts of 12 sites. It misses those by nearly a fifth of their range, so the shift isn't given as a value."]}, "run_times": {"this_property": ["r²SCAN single point with electric field gradients (10 atoms, 1,800 k-points): 4.4 min on 4 vCPUs (Intel Xeon).", "r²SCAN single point with electric field gradients on a coarser k-mesh as a check (10 atoms, 784 k-points): 81 s on 4 vCPUs (Intel Xeon).", "r²SCAN single point (10 atoms, 384 k-points): 38 s on 4 vCPUs (AMD EPYC).", "Together these used 25 vCPU-minutes."]}}